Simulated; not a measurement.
{"formula": "Pr2Zn3Ge6", "space_group": "Cmcm", "property": "plasma frequency and Fermi velocity", "method": {"name": "r²SCAN", "program": "Our DFT code and BoltzTraP2 26.3.1", "known_error": "In our tests on 28 metals, its plasma frequencies missed the measured ones by 13% in the median and were mostly too high, most of all in the magnets Fe and FeSn, at 1.7 and 2.6 times the measured."}, "notes": ["BoltzTraP2 interpolated the bands from 11616 irreducible k-points. The sums over the Fermi surface are at 300 K, without spin–orbit coupling. The plasma frequency is Drude's, unscreened. All electrons are taken to have one mean free path λ, which isn't calculated. Correlations that make electrons heavier are left out.", "The remaining notes are on the crystal's structure and ground state.", "Pr is calculated as trivalent, with its 4f electrons held in the core, so their moment and levels are left out. Its PAW file is pslibrary's, regenerated with an added f projector that was set by agreement with VASP."], "values": {"plasma_frequency_eV": 2.86, "rms_fermi_velocity_1e5_m_per_s": 5.36, "resistivity_times_mean_free_path_1e-16_ohm_m2": 35.7, "lowest_plasma_frequency_eV": 1.66, "highest_plasma_frequency_eV": 3.4, "resistivity_times_mean_free_path_along_best_axis_1e-16_ohm_m2": 26.5, "resistivity_times_mean_free_path_along_worst_axis_1e-16_ohm_m2": 82.0}, "structure": {"cell": {"a": 5.947, "b": 24.831, "c": 5.941}, "sites": [["Pr", "4c", 0, 0.1065, 0.25], ["Pr", "4c", 0, 0.3937, 0.25], ["Zn", "4c", 0, 0.6605, 0.25], ["Zn", "8e", 0.2383, 0, 0], ["Ge", "4c", 0, 0.5584, 0.25], ["Ge", "4c", 0, 0.9339, 0.25], ["Ge", "16h", 0.2143, 0.2017, 0.5355]], "relaxed_in": "r²SCAN", "starting_structure": "a measured one from the Crystallography Open Database"}, "ground_state": {"method": "r²SCAN", "program": "our DFT code", "energy_above_hull_meV_per_atom": 4, "magnetic_order_without_4f_moments": "none"}, "notes_on_the_results": {"notes": ["The plasma frequency is 3.40 eV along c, 3.19 along a and 1.66 along b, with a root mean square of 2.86. On their own k-mesh, these sums have 0.22 states per eV and atom at the Fermi level.", "The resistivity times λ is 26.5 × 10⁻¹⁶ Ω m² along c, 29.2 along a and 82.0 along b, with a harmonic mean of 35.7."]}, "run_times": {"this_property": ["Our DFT code, r²SCAN single point with band energies, 22 runs (22 atoms, 100 k-points): from 26 s (bands at 42 k-points) to 3.9 min (bands at 320 k-points) on 16 vCPUs, summing to 47 min.", "BoltzTraP2, band interpolation and Boltzmann transport, 5 runs (22 atoms): from 3 s (4 bands, 42 irreducible k-points) to 19 s (5 bands, 1,573 irreducible k-points) on 4 vCPUs (AMD EPYC), summing to 33 s.", "BoltzTraP2, band interpolation and Boltzmann transport, 2 runs (22 atoms, 5 bands): 56 s (4,232 irreducible k-points) and 11 min (11,616 irreducible k-points) on 32 vCPUs (AMD EPYC).", "Together these used 19 vCPU-hours."]}}